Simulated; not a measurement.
{"formula": "Nb2P4O15", "space_group": "P2_1", "property": "spontaneous polarisation and its reversal", "method": {"name": "r²SCAN, by the Berry phase along a path from a relaxed non-polar structure, at 0 K", "program": "The DFT code, with our own scripts for that structure, the path, the branch and the barrier", "known_error": "In our tests on 22 ferroelectric phases, the polarisation at 0 K was typically 28% from the one measured at finite temperature and usually too high, by half or more in all five with barriers under 5 meV per atom. At worst it was 6.6 times the measured one in SrBi₂Ta₂O₉ and 3.5 times in Sn₂P₂S₆, or 1.9 and 2.3 times other published values, which we took up only after seeing those misses. No measurement tests the barrier or the field."}, "notes": ["The polarisation is the change from the reference, a non-polar structure halfway to the reversed crystal, on the one branch that the Berry phase follows over 7 points of a path from there to the crystal, which are interpolated and not relaxed. It is the charge that this route carries, and one that moves other atoms, or turns whole molecules, can give another size or the opposite sign.", "The reference was relaxed with its symmetry held, and is given with its own axes, origin and order of sites.", "The reference is the top of the path. Another route could be easier.", "Of six far references that were found, DFT was given only the two that a learned potential, PET-OMat, chose after relaxing each itself. No value here is the potential's.", "References were sought only in the crystal's primitive cell. An antipolar order that needs a larger cell wasn't tried, and could lie far lower, even below the crystal.", "The remaining notes are on the crystal's structure and ground state.", "In a wide-gap oxide of Ti, V, Nb, Ta, Mo or W, the gap in r²SCAN is typically 0 to 15% below the measured edge of absorption, by our tests."], "caution": "Some of these results are doubtful; see the notes after them.", "structure": {"cell": {"a": 8.435, "b": 6.649, "c": 10.951, "beta": 105.79}, "sites": [["Nb", "2a", 0.1961, 0, 0.4017], ["Nb", "2a", 0.2158, 0.9766, 0.8975], ["P", "2a", 0.1732, 0.6731, 0.1432], ["P", "2a", 0.1901, 0.2971, 0.6577], ["P", "2a", 0.413, 0.6149, 0.6113], ["P", "2a", 0.4163, 0.3512, 0.1456], ["O", "2a", 0.0153, 0.5566, 0.094], ["O", "2a", 0.0355, 0.4152, 0.5983], ["O", "2a", 0.1606, 0.2149, 0.3159], ["O", "2a", 0.1707, 0.809, 0.7769], ["O", "2a", 0.1735, 0.809, 0.2534], ["O", "2a", 0.1993, 0.2271, 0.7909], ["O", "2a", 0.2193, 0.1273, 0.5739], ["O", "2a", 0.2218, 0.7826, 0.0376], ["O", "2a", 0.2815, 0.7108, 0.5113], ["O", "2a", 0.3089, 0.1986, 0.0661], ["O", "2a", 0.319, 0.5193, 0.1975], ["O", "2a", 0.3451, 0.4425, 0.6823], ["O", "2a", 0.4463, 0.0215, 0.4294], ["O", "2a", 0.464, 0.957, 0.9143], ["O", "2a", 0.4818, 0.7692, 0.7213]], "relaxed_in": "r²SCAN", "starting_structure": "a calculated one from the Materials Project"}, "values": {"spontaneous_polarisation_μC_per_cm2": 0.5, "switching_barrier_upper_bound_meV_per_atom": 1.2, "polar_well_depth_upper_bound_meV_per_atom": 1.2, "ideal_switching_field_upper_bound_MV_per_cm": null, "its_components_along_the_axes_μC_per_cm2": {"b": -0.5}, "quanta_between_branches_μC_per_cm2": {"b": 18.0}, "shifts_along_the_polarisation_Å": {"Nb1": -0.02, "Nb2": 0.01, "P1": 0.03, "P2": 0.0, "P3": 0.01, "P4": 0.05, "O1": 0.02, "O2": 0.0, "O3": -0.16, "O4": -0.16, "O5": -0.22, "O6": -0.18, "O7": 0.16, "O8": 0.27, "O9": 0.18, "O10": 0.25, "O11": 0.06, "O12": 0.03, "O13": -0.04, "O14": 0.01, "O15": -0.21}, "reference_band_gap_eV": 4.09, "reference_energy_above_the_crystal_meV_per_atom": 1.2, "reference_structure": {"space_group": "P2_1/c", "cell": {"a": 8.432, "b": 6.699, "c": 11.063, "beta": 105.45}, "sites": [["Nb", "4e", 0.295, 0.2409, 0.8493], ["P", "4e", 0.0849, 0.6209, 0.6211], ["P", "4e", 0.3188, 0.5604, 0.0992], ["O", "2a", 0, 0, 0], ["O", "4e", 0.0465, 0.2218, 0.8302], ["O", "4e", 0.1676, 0.7096, 0.0597], ["O", "4e", 0.2057, 0.0009, 0.2122], ["O", "4e", 0.2773, 0.0853, 0.6909], ["O", "4e", 0.3185, 0.0379, 0.4765], ["O", "4e", 0.334, 0.0471, 0.9511], ["O", "4e", 0.4732, 0.6782, 0.1559]]}}, "ground_state": {"method": "r²SCAN", "program": "dft", "energy_above_hull_meV_per_atom": 15, "magnetic_order": "none"}, "notes_on_the_results": {"notes": ["Those differ slightly, which adds to the error of any difference between the runs, and can by itself fail a check.", "The shifts of the crystal's sites run from the reference to the crystal, and are measured from the mean of the O atoms. The largest shift in any direction is 0.39 Å, of O.", "No switching field is given, since the polarisation is under 1 μC/cm².", "The path has a gap at every point that was calculated.", "The search went on to far references, which take a large shear, or a shift of over 1.2 Å for some atom or 0.56 Å as a root mean square. Their paths' values are printed only for comparison, since a real crystal may well not switch by so long a route.", "A far one, in space group P2_1/m, lies 103 meV per atom above the crystal. Its unrelaxed path's barrier is 1066 meV per atom, and it carries 18.5 μC/cm².", "A far one, in space group P-1, lies 114 meV per atom above the crystal. It gives no firm polarisation, since on the way to it the gap closes, or falls under 0.15 eV, in r²SCAN (whose gaps are usually too narrow). Followed across the little gap that is left, its path gives a polarisation of 0.5 μC/cm² along −b and a barrier of at most 1340 meV per atom, which are too unsure to be given as values.", "The remaining notes are on the crystal's structure and ground state.", "The crystal's relaxation began in space group P1 with 42 atoms in the primitive cell, and ended within 0.03 Å of the higher symmetry of space group P2_1."]}, "run_times": {"this_property": ["r²SCAN relaxation, 5 runs (42 atoms): from 8 s (24 k-points, 2 steps) to 85 s (18 k-points, 23 steps) on 16 vCPUs, summing to 2.7 min.", "r²SCAN single point, 3 runs (42 atoms, 72 k-points): 28 to 88 s each on 16 vCPUs (Intel Xeon), summing to 2.5 min.", "r²SCAN single point with band energies, 6 runs (42 atoms): from 11 s (24 k-points, bands at 29 k-points) to 1.9 min (48 k-points, bands at 154 k-points) on 16 vCPUs, summing to 4.0 min.", "r²SCAN single point with Berry-phase polarisation, 24 runs (42 atoms): from 11 s to 58 s (both of those: 36 k-points) on 16 vCPUs, summing to 11 min.", "The learned potential PET-OMat, screening of polarisation-switching paths (42 atoms, 6 paths): 2.2 min on 4 vCPUs (AMD EPYC).", "r²SCAN single point with Berry-phase polarisation, 4 runs (42 atoms, 36 k-points): 89 s to 4.0 min each on 16 vCPUs, summing to 13 min.", "Together these used 8.9 vCPU-hours."]}}